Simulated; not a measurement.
{"formula": "Zn2In2Sn", "space_group": "P2/m", "property": "Bader charges", "method": {"name": "r²SCAN, with Bader's analysis of the density", "program": "our DFT code", "known_error": "In our tests on over 100 crystals, our DFT code's and VASP's mean charges of an element differed by 0.01 e in the median, and by about 0.3 e at most, in perchlorates, where our DFT code's match a calculation with all the electrons."}, "notes": ["A Bader charge is not an oxidation state: in a salt it's usually smaller, and in an alloy it also counts how the atoms share the space.", "Our own script averages the atoms' charges, and gives any maximum of the density on a bond between two like atoms of a non-metal or metalloid to those atoms.", "Electrons between the atoms, as in an electride, count as an atom's unless the density has a maximum there.", "The values leave out spin–orbit coupling.", "The remaining notes are on the crystal's structure and ground state.", "r²SCAN puts grey tin, the reference for Sn, about 0.1 eV per atom too far below white tin, the metal (against the real difference in Mehl et al., arXiv:2010.07168). So a metal's formation energy can be about 0.1 eV too high for each Sn atom, as our fit to measured intermetallics also finds, with a wide scatter. That changes its energy above the hull only where elemental Sn is a competing phase."], "caution": "The crystal's structure or ground state is in some doubt; see the notes after the results.", "structure": {"cell": {"a": 4.232, "b": 3.987, "c": 6.944, "beta": 106.4}, "sites": [["Zn", "2m", 0.2055, 0, 0.4043], ["In", "2n", 0.3705, 0.5, 0.7478], ["Sn", "1a", 0, 0, 0]], "relaxed_in": "r²SCAN", "starting_structure": "a calculated one from the Alexandria database"}, "values": {"mean_charges_e": {"Zn": -0.1, "In": 0.19, "Sn": -0.18}, "mean_basin_volumes_Å3": {"Zn": 17.4, "In": 24.6, "Sn": 28.4}}, "ground_state": {"method": "r²SCAN", "program": "our DFT code", "energy_above_hull_meV_per_atom": 126, "magnetic_order": "none"}, "notes_on_the_results": {"notes": ["The remaining notes are on the crystal's structure and ground state.", "The crystal's relaxation moved far from the starting structure."]}, "run_times": {"this_property": ["Our DFT code, r²SCAN single point with Bader charges (5 atoms, 780 k-points): 31 s on 4 vCPUs (Intel Xeon)."]}}